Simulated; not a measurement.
{"formula": "MnCo2", "space_group": "C2/m", "property": "magnetocrystalline anisotropy and orbital moments", "method": {"name": "r²SCAN with spin–orbit coupling, in the projected form, by second variation, summed by tetrahedra, without the spins' canting", "program": "dft", "known_error": "On 20 ferromagnetic metals in our tests, given their measured structures and orders, it had the measured easy direction for 16 and the anisotropy constant within a factor of two for 10, but another order can reverse its sign. r²SCAN has no unique form for spins that can tilt. On 60 random magnets with small cells, in the DFT code but with smearing, older PAW data and coarser k-meshes, the spin–orbit part in its multicollinear form, which we trust less, differed from the projected form's by a median of 21%, and had the other sign for 6."}, "notes": ["These values belong to the calculated collinear order, which may well not be the real one, and another order would have others.", "Spin–orbit coupling is added to the collinear state by second variation. In r²SCAN the spin moments within atomic spheres are Mn 3.42, Co1 2.05, Co2 1.94 μB. The magnetic atoms are taken to be those of Mn, Co1 and Co2.", "The anisotropy field is 2K/M, the magnetic hardness is √(K/μ₀M²), and the bound on the energy product is for a coercivity as large as that field.", "The anisotropy is for 0 K, and includes the dipolar energy. We haven't tested the orbital moments against measurements.", "An element's sites are numbered as they come in the structure.", "The remaining notes are on the crystal's structure and ground state.", "r²SCAN puts the magnetic metals Cr, Fe and Co too low in energy beside many of their compounds, so one that has been made can seem unstable, most of all where that element is among its competing phases.", "r²SCAN can give a metal moments that are too large, or that the real one lacks, and can choose the wrong order.", "r²SCAN's large moments on Mn made several metals' volumes over 5% too large in our tests."], "caution": "The crystal's structure or ground state is in some doubt; see the notes after the results.", "structure": {"cell": {"a": 9.079, "b": 2.865, "c": 5.776, "beta": 108.89}, "sites": [["Mn", "4i", 0.1596, 0, 0.0902], ["Co", "4i", 0.1656, 0, 0.5754], ["Co", "4i", 0.4943, 0, 0.2622]], "relaxed_in": "r²SCAN", "starting_structure": "a calculated one from the Alexandria database"}, "values": {"anisotropy_constant_MJ_per_m3": 0.17, "anisotropy_energy_meV_per_magnetic_atom": 0.012, "easy_axis": "b", "hard_axis": "[0.30 0 1]", "direction_is_clear_of_the_k_point_error": true, "anisotropy_field_T": 0.18, "magnetic_hardness_parameter": 0.2, "bound_on_the_energy_product_kJ_per_m3": 310, "spin_magnetisation_T": 2.35, "orbital_moments_μB": {"spins along b": {"Mn": 0.016, "Co1": 0.073, "Co2": 0.068}, "spins along [1 0 −0.29]": {"Mn": 0.017, "Co1": 0.071, "Co2": 0.067}}}, "ground_state": {"method": "r²SCAN", "program": "dft", "energy_above_hull_meV_per_atom": 67, "magnetic_order": "ferromagnetic"}, "notes_on_the_results": {"notes": ["The easiest direction is b. Spins along [1 0 −0.29] cost 0.0124 meV per magnetic atom more, and along [0.30 0 1], the hardest, 0.0557. The barrier between the first two is K = 0.168 MJ/m³, to within about 0.031 from the k-points and how they are summed.", "In meV per magnetic atom, the energy along [1 0 −0.29] less that along b is made of +0.0083 from spin–orbit coupling in second variation with smearing, +0.0045 from removing the smearing and −0.0004 from the dipolar fields between the atoms (without a sample's shape). Half the change in each element's spin–orbit energy is Mn −0.0015, Co +0.0103. That splits what two elements cause together equally between them, and would add up to the first part if second order were exact. The shares leave out what removing the smearing adds, so they are at best a rough guide to which element causes the anisotropy.", "Orbital moments are means over a site's atoms, projected on orthogonalised (Löwdin) atomic orbitals, in second variation, and positive where parallel to the atom's spin.", "The dipolar part is summed over the spin density of the run without spin–orbit coupling. It leaves out each atom's field on itself, taking an atom to be all the points that lie nearest to it. With touching spheres as the atoms, it would be −0.0005 meV per magnetic atom, in place of −0.0004.", "In its projected form, r²SCAN sees the spin density only along the direction that is being tested, so a tilt of the spins away from that direction has no exchange field. Symmetry lets the spins cant when they lie along some of these directions. The projected form leaves out the energy of that canting, which can exceed the whole anisotropy, and reverse its sign.", "The finest k-mesh has 4,800 points. The directions' energies are summed on it by tetrahedra, which have no smearing but converge more slowly with the k-mesh. The density, the spin and orbital moments and the elements' shares have a Gaussian smearing of 0.1 eV. The PAW data and the cutoff, of 561 eV, are the defaults of the DFT code.", "The remaining notes are on the crystal's structure and ground state.", "The crystal lies 67 meV per atom above another structure of this formula, one from our own calculations in space group Cmmm."]}, "run_times": {"this_property": ["r²SCAN single point (6 atoms, 600 k-points, spin-polarised): 23 s on 4 vCPUs (Intel Xeon).", "NumPy and SciPy, dipolar sum over the spin density: 2 s on 4 vCPUs (Intel Xeon).", "r²SCAN single point with force-theorem magnetic anisotropy, continued from the converged state (6 atoms, 600 k-points, 4,800-point k-mesh for the non-self-consistent bands, spin-polarised): 6.5 min on 4 vCPUs (Intel Xeon).", "Together these used 28 vCPU-minutes."]}}